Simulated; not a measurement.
{"formula": "K4AcNp3O12", "space_group": "C2/m", "property": "magnetic ordering temperature, exchange couplings and magnons", "method": {"name": "r²SCAN+U (U = 1 eV on Np) fit to collinear orders' energies, with a classical Monte Carlo", "program": "The DFT code and UppASD 6.0.2", "known_error": "Our tests had too few crystals with such spins to give its error."}, "notes": ["The couplings are from the energies of collinear orders, with the relaxed crystal held. 23 runs were made, in cells of up to 80 atoms. The k-meshes have 8 to 16 points.", "The Curie–Weiss temperature is much rougher than an ordering temperature, and can have the wrong sign where couplings compete.", "With a U the couplings and magnons may still be too strong. Classical spins order too low, which can hide that in the temperature.", "An element's sites are numbered as they come in the structure.", "The remaining notes are on the crystal's structure and ground state.", "The ground state's moments on neptunium are the spins alone, without the orbital moments that spin–orbit coupling brings. The real moments on neptunium, and their order, may be quite different, or they may vanish.", "With spin–orbit coupling a gap in r²SCAN+U is usually too narrow, so it needn't be nearer the real one than the gap without.", "r²SCAN+U can choose the wrong magnetic order, or give one to a crystal that really has none.", "With a U, an order of the f orbitals can distort a crystal far more than it really does."], "caution": "Some of these results are doubtful; see the notes after them.", "structure": {"cell": {"a": 8.676, "b": 12.355, "c": 7.545, "beta": 125.06}, "sites": [["K", "2a", 0, 0, 0], ["K", "2b", 0, 0.5, 0], ["K", "4f", 0.25, 0.25, 0.5], ["Ac", "2c", 0, 0, 0.5], ["Np", "2d", 0, 0.5, 0.5], ["Np", "4e", 0.25, 0.25, 0], ["O", "4g", 0, 0.2295, 0], ["O", "4i", 0.2562, 0, 0.4557], ["O", "8j", 0.1102, 0.3692, 0.7605], ["O", "8j", 0.1591, 0.1382, 0.7743]], "relaxed_in": "r²SCAN+U (U = 1 eV on Np)", "starting_structure": "a calculated one from the Alexandria database"}, "values": {"neel_temperature_K": null}, "ground_state": {"method": "r²SCAN+U", "program": "dft", "energy_above_hull_meV_per_atom": 35, "magnetic_order": "antiferromagnetic"}, "notes_on_the_results": {"notes": ["Because of the f moments of Np, none of the figures below is given as a value.", "They are fitted to E = −Σ J e·e over pairs of unit vectors, so a positive J favours parallel spins. There are 16 couplings, out to 8.7 Å, which take in those of longer bonds. Of the couplings, 5 are too small to tell from none, and taken as none. The fit has no separate term for 2 bonds within that reach, the shortest at 8.74 Å, so their couplings are either missing or taken in by others. The fit misses the energies by 0.01 meV per spin, where those energies span 7.8 meV per spin. The spins are Np2 1.0 and Np1 2.0 μB, by the orders' net moments. Spin–orbit coupling is left out, and the functional describes the f moments of Np badly, so what follows may be far from the truth.", "The chief couplings in meV, each with the first atom's number of such neighbours and how their spins lie: Np2–Np2 −3.50 (2 at 4.34 Å, opposed), −0.17 (2 at 6.18 Å, parallel), −0.16 (2 at 6.18 Å, parallel), −0.05 (2 at 8.68 Å, parallel), −0.35 (2 at 8.74 Å, parallel); Np2–Np1 +1.16 (2 at 4.37 Å, parallel), +0.06 (2 at 6.16 Å, opposed), +0.05 (2 at 6.16 Å, opposed); Np1–Np1 −0.02 (2 at 7.55 Å, opposed), −0.01 (4 at 7.55 Å, opposed), −0.49 (2 at 8.68 Å, parallel).", "All of one atom's couplings add up to: Np2 +7.62, Np1 +3.27 meV. In such a sum each counts as positive where it favours this order. In the model, parallel spins lie 4.4 meV per spin above this order, with the structure held.", "This order isn't quite stable in the model, but cooling it in UppASD finds nothing that is lower by a thousandth of its energy.", "In a classical Monte Carlo (UppASD) it orders at 6.3 K, against 29 K in mean field. In two directions or three the order has next to no stiffness against a slow twist, since its couplings are weak there, or cancel. The Monte Carlo's figure then rests on what little holds the order together, and on the shape of the sample that was simulated, so it isn't given as a value. Whether and where the real crystal orders would also depend on quantum fluctuations and on the anisotropy, which is left out. The Curie–Weiss temperature is −0.57 K for these classical spins.", "Magnons, by UppASD's linear spin-wave theory without anisotropy: their band is 19 meV wide, and long waves travel at 2.1 km/s in the fastest direction. The long waves' speed in the slowest direction couldn't be settled.", "With the same couplings, quantum spins that all had one S would have mean-field and Curie–Weiss temperatures (S + 1)/S times as large as these classical ones. But the model's moments differ in size, and if the real spins do too, no such factor holds.", "The remaining notes are on the crystal's structure and ground state.", "The crystal's relaxation began in space group Im-3m with 20 atoms in the primitive cell, and didn't keep that symmetry.", "The ground state's band edges weren't searched for again with spin–orbit coupling, so its gap with that may be too wide."]}, "run_times": {"this_property": ["r²SCAN+U single point, 23 runs (spin-polarised): from 33 s (40 atoms, 16 k-points) to 14 min (80 atoms, 8 k-points) on 16 vCPUs, summing to 92 min.", "UppASD, classical Heisenberg Monte Carlo temperature scan with the model's ground state and spin waves (6 spins and 52 couplings per cell, supercells of some thousands of spins): 17 s on 16 vCPUs (Intel Xeon).", "Together these used 25 vCPU-hours."]}}